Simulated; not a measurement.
{"formula": "ScNb2C2", "space_group": "C2/c", "property": "Bader charges", "method": {"name": "r²SCAN, with Bader's analysis of the density", "program": "our DFT code", "known_error": "In our tests on over 100 crystals, our DFT code's and VASP's mean charges of an element differed by 0.01 e in the median, and by about 0.3 e at most, in perchlorates, where our DFT code's match a calculation with all the electrons."}, "notes": ["Sites are numbered by element in the order of the structure's list, and are given only where an element's atoms differ by 0.05 e or more.", "A Bader charge is not an oxidation state: in a salt it's usually smaller, and in an alloy it also counts how the atoms share the space.", "Our own script averages the atoms' charges, and gives any maximum of the density on a bond between two like atoms of a non-metal or metalloid to those atoms.", "Electrons between the atoms, as in an electride, count as an atom's unless the density has a maximum there."], "values": {"mean_charges_e": {"Sc": 1.6, "Nb": 1.18, "C": -1.98}, "charges_of_unlike_sites_e": {"Nb1": 1.29, "Nb2": 1.07}, "mean_basin_volumes_Å3": {"Sc": 10.3, "Nb": 16.1, "C": 13.2}}, "structure": {"cell": {"a": 5.553, "b": 9.539, "c": 5.561, "beta": 110.42}, "sites": [["Sc", "4e", 0, 0.0814, 0.25], ["Nb", "4e", 0, 0.4401, 0.25], ["Nb", "4e", 0, 0.7559, 0.25], ["C", "8f", 0.2396, 0.4132, 0.002]], "relaxed_in": "r²SCAN", "starting_structure": "a calculated one from the Alexandria database"}, "ground_state": {"method": "r²SCAN", "program": "our DFT code", "energy_above_hull_meV_per_atom": 57, "magnetic_order": "none"}, "run_times": {"this_property": ["Our DFT code, r²SCAN single point with Bader charges (10 atoms, 9×9×9 k-mesh): 12 s on 16 vCPUs (AMD EPYC)."]}}